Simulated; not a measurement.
{"material": "amorphous SiO₂/largely crystalline HfO₂ with an oxide layer of Nb, at 3.6×10¹⁴ cations/cm²", "family": "thinner and thicker dipole layers between amorphous silica and largely crystalline hafnia", "design": {"dopant": "Nb", "codopant": null, "share": 50, "cations": 4}, "added_cations_1e14_per_cm2": {"Nb": 3.63}, "method": "Learned potentials made this structure. NEP89 quenched the two films, and PET-MAD relaxed them, and then, with every mass set to 25 u, melted the middle of the stack at 5000 K, held it at 3200 K for 4.5 ps, cooled it to 1400 K in 9 ps and then to 100 K, and relaxed it. r²SCAN at 500 eV (PAW, Γ point, dipole correction) then relaxed it for up to 12 steps, towards 0.12 eV/Å. Atoms tagged 0 stayed where the potentials put them, and those tagged 2 moved as one body. The undoped stacks' and crystalline oxides' values were calculated beforehand in the DFT code, with the same PAW files. A threshold shift is the vacuum step of a blank, which is the same stack with a layer of HfO₂, less this stack's. The blank's layer has as many cations as this one. What HSE06 adds to the blank is taken from a blank with eight. No cell was tested for whether bonds still join the silica to the hafnia.", "check_against_measurements": "At this dose the method failed its check. With La, Al and Y, mean shifts from the blank were 0.165 V off, where predicting no shift gives 0.166, though the three came out in the measured order. From the stack with no layer, which wasn't the check's zero, they were 0.05 V off. The measured values were interpolated or scaled from other doses, and the other elements and quantities are unchecked at this one. No measured shift was compared for Nb.", "limits": "There is no silicon channel, gate metal or fixed charge, and the layer was put at the interface by hand. The potentials have no explicit long-range electrostatics. PET-MAD's energies favour large dipoles more than r²SCAN's do, so it probably exaggerates differences between layers. The slab's free faces can set its gap. The melt's height is fixed by an assumed volume for each oxide, which the added thickness mostly repeats.", "note": "This is one small glass. Its step scatters from glass to glass by 0.6 to 1.2 V, depending on the layer, so only the mean of many is a prediction. A state's shares are as the DFT code divides it among the atoms, and another division would give other shares.", "zero_of_the_shifts": "The blank only adds HfO₂ to HfO₂, which should shift nothing, yet its vacuum step lies 0.21 ± 0.05 V from that of the stack with no layer, for an unknown cause. So the zero of these shifts is unsure by about that much, and those from the blank were mostly more negative than the measured ones.", "threshold_shift_of_all_cells_V": {"mean": -0.245, "standard_error": 0.067, "cells": 128, "mean_from_the_stack_with_no_layer": -0.032}, "r2SCAN": {"vacuum_step_hafnia_less_silica_eV": -1.803, "slab_gap_eV": 3.565, "highest_filled_state_shares": {"Si": 0.0, "O": 0.94, "Hf": 0.06, "Nb": 0.0}, "lowest_empty_state_shares": {"Si": 0.02, "O": 0.31, "Hf": 0.02, "Nb": 0.66}, "threshold_shift_V": -0.366, "largest_force_left_eV_per_angstrom": 0.812, "dopants": {"Nb": {"effective_coordination_number": 4.58, "oxygen_bond_angstrom": 1.899, "share_of_its_oxygens_on_Si": 0.53, "share_of_its_oxygens_on_Hf": 0.35}}, "Si_O_Si_bridges": 40, "oxygens_on_one_Si": 16, "O_O_bonds": 0}, "structure_from_the_learned_potentials": {"cell_angstrom": [10.5, 10.5, 29.0], "elements": "Si Si O O Si O Si O Si Si O O O O O O Si O O Si O O Si O O O O O Si O O O O Si O O Si Si O O Si O Si Si O O Si Si O O O O O O Si O O O O O O O Si O O Si O Si Si O O Si O O O O O O Hf O Hf O O O Hf O O O O O O O Hf O O Hf O O O Hf O Hf Hf Hf Hf O Hf O Hf Hf O Hf O O O O O Hf O O Hf Hf O O Hf Hf O O O O O O O O O Hf Hf O O O Hf O Hf Hf O Nb Nb Nb O O O O O O O Nb O O", "tags": "01010000111000011101111001001111111001100001110001010110001110011110111022211112211121111122122211112122122121122121211221212111121112221121111211111111111111", "positions_angstrom": [[4.026, 0.804, 6.376], [6.369, 9.728, 14.237], [7.85, 9.579, 5.53], [7.954, 6.724, 9.977], [6.425, 9.243, 6.287], [7.815, 1.216, 8.743], [9.622, 6.257, 6.205], [5.628, 2.714, 9.023], [4.697, 7.708, 11.018], [2.83, 2.456, 10.915], [1.13, 5.479, 11.802], [0.784, 2.546, 5.685], [5.471, 4.987, 5.736], [0.204, 5.222, 5.504], [9.85, 6.064, 7.823], [5.494, 7.631, 9.607], [6.745, 1.858, 9.823], [1.697, 9.988, 9.784], [6.724, 6.075, 7.797], [6.509, 6.406, 9.332], [10.382, 4.319, 9.907], [3.734, 3.748, 10.536], [0.378, 4.081, 11.456], [9.876, 7.841, 5.858], [8.093, 5.905, 5.695], [4.171, 9.235, 11.158], [2.8, 4.302, 5.624], [1.184, 4.244, 7.697], [0.472, 5.972, 14.983], [5.901, 0.647, 10.485], [1.553, 6.289, 9.372], [2.307, 1.972, 9.472], [7.113, 6.234, 15.45], [4.773, 4.04, 9.322], [5.816, 5.097, 9.962], [3.598, 0.368, 7.909], [8.024, 10.09, 8.653], [1.966, 6.536, 10.934], [5.695, 7.294, 12.209], [4.524, 2.376, 6.219], [1.084, 0.961, 5.988], [5.212, 10.276, 5.903], [9.383, 9.387, 6.099], [8.708, 8.017, 10.551], [5.743, 8.29, 14.578], [3.648, 1.279, 11.695], [1.238, 4.073, 6.085], [2.177, 0.593, 8.698], [4.113, 4.438, 7.876], [8.212, 2.722, 14.615], [6.049, 7.687, 5.889], [3.569, 6.546, 11.02], [2.629, 0.649, 5.507], [8.015, 9.424, 10.124], [7.252, 6.785, 16.959], [6.734, 9.429, 7.889], [9.28, 9.691, 7.704], [1.032, 0.646, 7.575], [7.501, 2.737, 10.958], [0.273, 10.073, 14.695], [1.64, 8.0, 11.542], [10.432, 10.447, 5.406], [4.257, 4.004, 6.319], [5.657, 10.363, 12.936], [10.031, 1.4, 17.002], [0.782, 9.12, 10.778], [10.196, 8.233, 9.948], [0.467, 5.274, 8.717], [4.837, 0.155, 11.582], [8.82, 7.856, 12.151], [0.016, 9.891, 12.008], [6.55, 6.152, 6.202], [5.51, 9.927, 22.782], [7.975, 8.508, 21.439], [2.96, 10.05, 22.895], [4.484, 5.624, 14.605], [8.795, 7.129, 17.239], [0.192, 1.391, 20.904], [6.144, 2.212, 15.266], [10.483, 10.078, 22.938], [9.811, 1.504, 22.585], [4.302, 2.92, 15.441], [1.254, 6.565, 19.054], [9.626, 4.237, 17.747], [9.578, 4.841, 22.452], [1.257, 3.515, 16.319], [1.513, 2.925, 11.716], [9.8, 4.88, 15.021], [6.911, 2.596, 17.095], [0.216, 4.804, 20.774], [3.071, 6.708, 22.823], [7.999, 4.656, 21.268], [6.17, 1.817, 18.79], [0.575, 3.167, 22.732], [8.444, 6.533, 22.913], [6.731, 10.112, 21.212], [6.13, 0.274, 15.427], [2.314, 0.86, 16.551], [5.248, 5.513, 20.714], [4.877, 4.916, 18.775], [5.539, 1.452, 20.976], [5.166, 8.965, 18.575], [4.214, 8.39, 22.333], [1.904, 3.163, 21.206], [1.105, 4.606, 18.057], [2.727, 8.417, 20.919], [1.616, 10.114, 21.289], [1.643, 2.959, 19.104], [4.266, 1.204, 22.586], [2.54, 7.375, 17.551], [8.428, 6.491, 19.759], [9.636, 8.183, 22.49], [0.384, 6.593, 22.794], [5.429, 8.46, 20.596], [2.805, 4.955, 20.978], [6.718, 5.472, 17.913], [5.792, 1.894, 23.594], [2.901, 1.256, 18.382], [0.218, 8.294, 20.85], [8.662, 3.113, 23.294], [6.94, 6.482, 21.395], [3.022, 4.376, 15.486], [8.05, 1.023, 21.864], [6.71, 10.338, 19.253], [4.334, 5.091, 22.487], [8.164, 4.409, 19.164], [10.417, 7.399, 14.348], [3.206, 9.153, 18.13], [6.37, 3.67, 19.661], [3.49, 3.168, 22.656], [1.395, 0.153, 19.242], [4.264, 2.924, 18.639], [4.301, 6.916, 18.536], [5.563, 6.92, 22.77], [2.744, 1.299, 21.064], [1.698, 6.618, 21.225], [9.921, 0.959, 18.906], [9.189, 9.671, 19.038], [6.022, 4.446, 23.274], [2.577, 8.422, 15.69], [9.661, 3.137, 15.992], [3.138, 5.082, 17.417], [9.769, 7.838, 18.801], [6.852, 2.961, 22.354], [9.618, 3.723, 12.37], [9.696, 8.927, 13.491], [5.931, 6.485, 13.949], [7.699, 3.467, 12.741], [8.016, 9.571, 14.045], [1.005, 6.202, 16.54], [6.368, 8.079, 17.314], [4.732, 0.518, 18.122], [6.118, 2.64, 13.286], [7.095, 5.183, 12.975], [1.792, 5.357, 14.277], [1.422, 9.768, 16.124], [0.67, 8.682, 17.468], [8.484, 2.338, 19.368]]}, "structure_after_r2SCAN": {"cell_angstrom": [10.5, 10.5, 29.0], "elements": "Si Si O O Si O Si O Si Si O O O O O O Si O O Si O O Si O O O O O Si O O O O Si O O Si Si O O Si O Si Si O O Si Si O O O O O O Si O O O O O O O Si O O Si O Si Si O O Si O O O O O O Hf O Hf O O O Hf O O O O O O O Hf O O Hf O O O Hf O Hf Hf Hf Hf O Hf O Hf Hf O Hf O O O O O Hf O O Hf Hf O O Hf Hf O O O O O O O O O Hf Hf O O O Hf O Hf Hf O Nb Nb Nb O O O O O O O Nb O O", "tags": "01010000111000011101111001001111111001100001110001010110001110011110111022211112211121111122122211112122122121122121211221212111121112221121111211111111111111", "positions_angstrom": [[4.026, 0.804, 6.376], [6.442, 10.117, 14.268], [7.85, 9.579, 5.53], [7.93, 6.766, 10.055], [6.425, 9.243, 6.287], [7.815, 1.216, 8.743], [9.622, 6.257, 6.205], [5.628, 2.714, 9.023], [4.731, 7.793, 11.039], [2.811, 2.495, 10.888], [1.229, 5.474, 11.85], [0.784, 2.546, 5.685], [5.471, 4.987, 5.736], [0.204, 5.222, 5.504], [9.85, 6.064, 7.823], [5.498, 7.659, 9.616], [6.766, 1.889, 9.824], [1.738, 9.94, 9.744], [6.724, 6.075, 7.797], [6.515, 6.432, 9.336], [10.388, 4.358, 9.937], [3.703, 3.79, 10.501], [0.412, 4.122, 11.472], [9.876, 7.841, 5.858], [8.093, 5.905, 5.695], [4.22, 9.317, 11.219], [2.8, 4.302, 5.624], [1.184, 4.244, 7.697], [0.837, 6.458, 14.91], [5.937, 0.677, 10.496], [1.564, 6.276, 9.403], [2.274, 1.976, 9.466], [7.596, 6.957, 15.417], [4.782, 4.05, 9.313], [5.814, 5.118, 9.958], [3.598, 0.368, 7.909], [8.024, 10.09, 8.653], [2.01, 6.559, 10.952], [5.764, 7.443, 12.223], [4.524, 2.376, 6.219], [1.084, 0.961, 5.988], [5.212, 10.276, 5.903], [9.383, 9.387, 6.099], [8.683, 8.068, 10.639], [5.864, 8.645, 14.564], [3.65, 1.355, 11.677], [1.238, 4.073, 6.085], [2.177, 0.593, 8.698], [4.113, 4.438, 7.876], [8.26, 3.226, 14.676], [6.049, 7.687, 5.889], [3.609, 6.625, 11.055], [2.629, 0.649, 5.507], [8.017, 9.458, 10.134], [7.587, 7.592, 16.917], [6.734, 9.429, 7.889], [9.28, 9.691, 7.704], [1.032, 0.646, 7.575], [7.486, 2.808, 10.97], [0.268, 10.446, 14.672], [1.644, 8.017, 11.556], [10.432, 10.447, 5.406], [4.257, 4.004, 6.319], [5.649, 10.688, 12.995], [10.312, 2.194, 16.987], [0.806, 9.124, 10.759], [10.176, 8.226, 10.016], [0.467, 5.274, 8.717], [4.856, 0.258, 11.601], [8.764, 8.052, 12.256], [0.081, 10.02, 11.935], [6.55, 6.152, 6.202], [5.861, 10.808, 22.759], [8.326, 9.389, 21.416], [3.311, 10.931, 22.872], [5.064, 5.875, 14.763], [9.103, 8.016, 17.235], [0.571, 2.159, 20.909], [6.292, 2.6, 15.357], [10.834, 10.959, 22.915], [10.162, 2.385, 22.562], [4.492, 3.354, 15.823], [1.582, 7.356, 19.015], [9.834, 5.08, 17.633], [9.93, 5.722, 22.43], [1.746, 4.104, 16.568], [1.497, 2.924, 11.713], [10.317, 5.208, 14.862], [7.172, 3.151, 17.11], [0.563, 5.71, 20.764], [3.422, 7.589, 22.8], [8.351, 5.537, 21.246], [6.215, 2.625, 18.818], [0.926, 4.048, 22.709], [8.795, 7.414, 22.89], [7.082, 10.993, 21.189], [6.21, 0.665, 15.477], [2.493, 1.448, 16.212], [5.638, 6.32, 20.713], [5.191, 5.812, 18.766], [5.89, 2.332, 20.954], [5.406, 9.763, 18.499], [4.566, 9.271, 22.311], [2.256, 4.044, 21.183], [1.287, 5.422, 18.068], [3.078, 9.298, 20.896], [1.967, 10.994, 21.266], [1.863, 3.816, 19.15], [4.618, 2.085, 22.563], [2.841, 8.071, 17.43], [8.744, 7.371, 19.733], [9.988, 9.064, 22.467], [0.735, 7.474, 22.771], [5.748, 9.334, 20.584], [3.156, 5.836, 20.956], [7.025, 6.301, 17.864], [6.143, 2.775, 23.571], [3.017, 2.375, 17.922], [0.565, 9.159, 20.816], [9.013, 3.994, 23.271], [7.292, 7.363, 21.373], [3.388, 4.966, 15.587], [8.401, 1.904, 21.841], [6.905, 11.192, 19.201], [4.685, 5.972, 22.465], [8.486, 5.224, 19.182], [10.627, 7.764, 14.223], [3.632, 9.81, 17.63], [6.707, 4.46, 19.59], [3.842, 4.049, 22.634], [1.777, 1.124, 19.029], [4.471, 3.886, 18.624], [4.555, 7.75, 18.643], [5.914, 7.801, 22.747], [3.096, 2.18, 21.042], [2.049, 7.498, 21.202], [10.329, 1.82, 18.911], [9.53, 10.553, 19.058], [6.374, 5.327, 23.251], [2.693, 8.902, 15.447], [9.676, 3.765, 16.032], [3.509, 5.964, 17.33], [10.093, 8.714, 18.793], [7.203, 3.842, 22.332], [9.66, 3.798, 12.408], [9.752, 9.252, 13.478], [6.328, 6.874, 13.956], [7.741, 3.692, 12.702], [8.071, 9.996, 13.998], [1.214, 6.804, 16.486], [6.649, 8.855, 17.272], [4.707, 1.366, 18.277], [6.16, 2.982, 13.394], [7.36, 5.454, 12.954], [2.26, 5.957, 14.303], [1.67, 10.328, 15.925], [1.038, 9.395, 17.451], [9.078, 3.325, 19.476]]}, "run_times": ["melt and quench of 2 cells with the learned potential PET-MAD, 64 runs (158 atoms): 1,985 to 5,702 s each on 4 vCPUs (AMD EPYC, Intel Xeon).", "r²SCAN relaxation, 128 runs (158 atoms): 85 to 743 s each on 16 vCPUs (AMD EPYC, Intel Xeon).", "HSE06 single point, 4 runs (158 atoms): 402 to 542 s each on 16 vCPUs (AMD EPYC)."]}